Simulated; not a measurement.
{"formula": "Sc4SiS2", "space_group": "Cmcm", "property": "electron–phonon coupling and superconductivity", "method": {"name": "An attempt at harmonic phonons and their coupling to the electrons by linear response in r²SCAN, without spin–orbit coupling", "program": "dft", "known_error": "In our tests, several metals that have been made had an imaginary phonon in PBEsol, and of the 48 that didn't, three had one in r²SCAN."}, "structure": {"cell": {"a": 3.715, "b": 11.956, "c": 12.155}, "sites": [["Sc", "4a", 0, 0, 0], ["Sc", "4c", 0, 0.4469, 0.25], ["Sc", "8f", 0, 0.2728, 0.6237], ["Si", "4c", 0, 0.108, 0.25], ["S", "8f", 0, 0.3643, 0.0608]], "relaxed_in": "r²SCAN", "starting_structure": "a calculated one from the Alexandria database"}, "values": {"electron_phonon_coupling_lambda": null, "superconducting_temperature_K": null}, "ground_state": {"method": "r²SCAN", "program": "dft", "energy_above_hull_meV_per_atom": 35, "magnetic_order": "none"}, "notes_on_the_results": {"notes": ["No value is given. In r²SCAN it has an imaginary harmonic phonon, of 7.6i meV at Γ. The crystal may distort, or be held by its atoms' own motion, or the functional may be wrong. In that phonon, Sc has 73% of the atoms' mean square displacement and Si 22%. That displacement is 76% along c and 24% along b. Of the mean square motion between Sc and its nearest neighbours (S and Si), nearly all is across the bonds. The run stops at the first phonon past about 2.5i meV, so any that it hadn't reached may be more strongly imaginary."]}, "run_times": {"this_property": ["r²SCAN single point, 2 runs (14 atoms): 5 s (40 k-points) and 16 s (324 k-points) on 4 vCPUs (AMD EPYC 9R45).", "r²SCAN relaxation (14 atoms, 180 k-points, 2 steps): 40 s on 4 vCPUs (Intel Xeon Platinum 8175M).", "r²SCAN DFPT electron–phonon coupling with its ground state, Boltzmann resistivity and Eliashberg equations, stopped early after an imaginary phonon (14 atoms, 135 k-points, 5-point q-mesh): 4.0 min on 60 vCPUs (AMD EPYC).", "Together these used 4.0 vCPU-hours."]}}